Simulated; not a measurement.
{"formula": "Os", "space_group": "P6_3/mmc", "property": "sound speeds, the Debye temperature, and rough estimates of the thermal conductivity", "method": {"name": "Christoffel's equation for sound, starting from the crystal as relaxed in BEEF-vdW", "program": "VASP 6.6.1", "run_in": "BEEF-vdW", "by_quantity": ["Debye temperature, longitudinal speed of sound, transverse speed of sound: BEEF-vdW, from the elastic constants"], "in_general": "The elastic constants, from strained cells in the ground state's own method, give the speeds and the Debye temperature. Cahill's model gives the conductivity of a glass, and Slack's formula a rough one for the crystal, with no scattering calculated and the anharmonicity guessed from Poisson's ratio. In our test on 51 measured crystals, with r²SCAN's elastic constants, Slack's was typically off by a factor of 2.6, either way. The ground state's own program gives the stresses. Our own scripts fit the elastic constants to them, and apply the published formulas."}, "structure": {"cell": {"a": 2.758, "c": 4.355}, "sites": [["Os", "2c", "1/3", "2/3", 0.25]], "relaxed_in": "BEEF-vdW", "starting_structure": "a measured one from the Crystallography Open Database"}, "values": {"longitudinal_sound_speed_of_a_polycrystal_in_km/s": 5.75, "shear_sound_speed_of_a_polycrystal_in_km/s": 3.42, "Debye_mean_of_the_sound_speeds_in_km/s": 3.78, "highest_sound_speed_in_any_direction_in_km/s": 6.04, "lowest_sound_speed_in_any_direction_in_km/s": 3.37, "acoustic_impedance_of_a_polycrystal_in_MRayl": 126.7, "Debye_temperature_from_the_elastic_constants_in_K": 464, "least_lattice_thermal_conductivity_at_300_K_by_Cahill's_model_in_W/(m_K)": 1.03, "lattice_thermal_conductivity_at_300_K_by_Slack's_formula_in_W/(m_K)": null}, "notes_on_the_results": {"notes": ["Sound, from the elastic constants by VASP's BEEF-vdW: in a polycrystal 5.75 km/s lengthwise and 3.42 in shear, from a bulk modulus of 386 GPa, a shear modulus of 257 GPa and a density of 22.02 g/cm³. Its acoustic impedance is 126.7 MRayl.", "The three waves' speeds in km/s are 5.70, 3.38 and 3.37 along a; 6.04, 3.37 and 3.37 along c. Over all directions they range from 3.37 to 6.04.", "Debye temperature: 464 K, from a mean speed of 3.78 km/s, which is over the single crystal's directions and weights the slowest waves most.", "Cahill's model gives 1.03 W/(m K) at 300 K for the conductivity that its lattice would have as a glass, which is roughly the least that it could have.", "In BEEF-vdW it is a metal, whose electrons carry and scatter heat, so Slack's estimate is left out."]}, "run_times": {"this_calculation": ["The learned potential PET-OMat, finite-difference Hessian to precondition DFT's relaxation, 4 runs (2 atoms): 1 to 9 s each on 4 vCPUs (AMD EPYC), summing to 20 s.", "VASP, BEEF-vdW relaxation in a fixed cell for the elastic constants, 4 runs (2 atoms, 17,100 k-points): from 68 s (1 step) to 9.8 min (2 steps) on 16 vCPUs, summing to 20 min.", "Together these used 5.2 vCPU-hours."]}}